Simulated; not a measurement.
{"formula": "Tl4AgZn3F12", "space_group": "Im-3m", "property": "refractive index and optical absorption", "method": {"name": "r²SCAN by independent particles, moved to HSE06's gap, without excitons, local fields, phonons or spin–orbit coupling", "program": "dft", "known_error": "We have no test on magnets, and in our tests on 54 other crystals with direct gaps over 1.2 eV, it missed the refractive index measured below the gap by 3% on average."}, "notes": ["The onsets share the error of HSE06's gap. We have no test on such magnets, and in our tests on 44 magnetic insulators of 3d metals HSE06 missed the measured gap by 0.7 eV on average.", "The remaining notes are on the crystal's structure and ground state.", "r²SCAN can choose the wrong magnetic order, or give one to a crystal that really has none."], "caution": "Some of these results are doubtful; see the notes after them.", "values": {"refractive_index_at_long_wavelengths": 1.95, "electronic_permittivity": 3.79, "refractive_index_at_589_nm": 2.17, "abbe_number": null, "onset_of_direct_absorption_at_1_per_μm_eV": 1.58, "onset_above_band_gap_eV": 0.13, "onset_of_direct_absorption_at_10_per_μm_eV": 2.12, "direct_absorption_at_589_nm_per_μm": 8.6, "efficiency_of_an_ideal_solar_cell_0.5_μm_thick_by_direct_absorption_percent": 27.1}, "structure": {"cell": {"a": 8.377}, "sites": [["Tl", "8c", 0.25, 0.25, 0.25], ["Ag", "2a", 0, 0, 0], ["Zn", "6b", 0, 0.5, 0.5], ["F", "12d", 0.25, 0, 0.5], ["F", "12e", 0.2644, 0, 0]], "relaxed_in": "r²SCAN", "starting_structure": "a calculated one from the Alexandria database"}, "ground_state": {"method": "r²SCAN", "program": "dft", "energy_above_hull_meV_per_atom": 32, "magnetic_order": "antiferromagnetic"}, "notes_on_the_results": {"notes": ["Every transition is moved up by 1.08 eV, which makes the least direct gap 1.54 eV, as in HSE06. The band gap in HSE06 is 1.44 eV, and without phonons nothing is absorbed between the two. The calculated cell, of 40 atoms, is nearly 8 copies of a smaller one, whose bands it folds together, so the least direct gap here may be an indirect gap of that smaller cell.", "The transition across r²SCAN's least direct gap is forbidden or nearly so: its Kane energy 2|p|²/m is under 0.01 eV. No transition at that point up to 3.0 eV higher has a mean Kane energy of 1 eV.", "Some polarisation reaches 1 per μm at 1.56 eV, and at 1.70 eV all of them do, a spread of 0.14 eV.", "Up to 9 eV, the mean ε₂, smoothed by 0.1 eV, has 5 peaks, of which the lowest in energy and the most prominent are 1.8 at 2.1 eV, 1.5 at 3.2 eV, 4.1 at 7.2 eV and 3.8 at 8.4 eV.", "Light of 589 nm lies above the direct gap, so the index there is the real part of a complex one, which we haven't tested and which can change fast with the wavelength. The mean index doesn't rise from 656 nm to 486, where it is 2.03 and 1.98, so it has no Abbe number.", "Sunlight (AM1.5G) offers 31.1 mA/cm² above the band gap of 1.44 eV, of which a film 500 nm thick on a mirror, with no reflection at its front, absorbs 25.8 by direct transitions. With only the radiative loss of a perfect absorber with that gap, a film's efficiency would be 27.1%. That is as uncertain as the absorption near the edge.", "The shift exceeds the gap that it corrects, so the strength of the absorption near the edge is uncertain. Where that absorption is strong, the index is uncertain too, even at long wavelengths. In a magnet one shift for all transitions is crude, and those within an ion's own shell, which colour many such crystals, are missing. Its magnetic order, with its orbitals, has less symmetry than the given structure, and so adds to any difference between polarisations. Domains, or warmth, would average that part out. If p, d or f levels of Tl form a band edge, spin–orbit coupling mixes them, which can brighten a weak or forbidden transition, though not one that parity forbids, and can shrink the spread between polarisations.", "The order of its spins splits polarisations that the given structure makes alike, so the spread of the onsets is unsure, and the birefringence may owe something to that order.", "The remaining notes are on the crystal's structure and ground state.", "A distortion to a lower symmetry strains the crystal by up to 1.8% and shifts atoms by up to 0.09 Å, which is averaged out in the structure that is given.", "The ground state's band edges weren't searched for again with spin–orbit coupling, so its gap with that may be too wide.", "Without a U, the gap in r²SCAN of a compound with moments on an open d shell can be several times too narrow."]}, "run_times": {"this_property": ["HSE06 single point with band energies (40 atoms, 16 k-points, bands at 3 k-points, spin-polarised): 52 s on 32 vCPUs (Intel Xeon).", "r²SCAN single point with independent-particle optics (40 atoms, 75 k-points, 315 bands, k·p interpolation between the k-points, spin-polarised): 4.9 min on 16 vCPUs (Intel Xeon).", "r²SCAN single point with independent-particle optics (40 atoms, 75 k-points, 1 k-point for the optics, 46 empty bands, spin-polarised): 2.0 min on 16 vCPUs (Intel Xeon).", "Together these used 2.3 vCPU-hours."]}}